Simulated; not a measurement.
{"formula": "Ta4Ni3Te16", "space_group": "C2/m", "property": "electric field gradients and quadrupole couplings", "method": {"name": "r²SCAN+rVV10", "program": "our DFT code", "known_error": "In our tests on 74 crystals, 83 quadrupole couplings of various elements lay typically 10% from the measured ones, and within 25% four times in five, though small ones can be far off."}, "notes": ["The gradients are for atoms at rest. Vzz is the tensor's principal value of largest size. A coupling is the size of eQVzz/h, for the isotope's tabulated quadrupole moment Q (Stone, IAEA, INDC(NDS)-0833, 2021). A site's number counts its element's sites in the structure's order.", "Spin–orbit coupling is left out, which can move the gradients at and beside Ta and Te. In our tests it moved some heavy elements' by next to nothing, and Bi's in Bi₂Se₃ by over half."], "caution": "Some of these results are doubtful; see the notes after them.", "structure": {"cell": {"a": 21.244, "b": 3.705, "c": 17.719, "beta": 118.95}, "sites": [["Ni", "2a", 0, 0, 0], ["Ni", "4i", 0.166, 0, 0.6794], ["Ta", "4i", 0.2967, 0, 0.4212], ["Ta", "4i", 0.4192, 0, 0.1483], ["Te", "4i", 0.0201, 0, 0.2643], ["Te", "4i", 0.0946, 0, 0.5134], ["Te", "4i", 0.1207, 0, 0.9879], ["Te", "4i", 0.1899, 0, 0.8795], ["Te", "4i", 0.2397, 0, 0.2504], ["Te", "4i", 0.3091, 0, 0.5927], ["Te", "4i", 0.417, 0, 0.3132], ["Te", "4i", 0.4584, 0, 0.8879]], "relaxed_in": "r²SCAN+rVV10", "starting_structure": "a guess, made by putting other elements into another crystal's structure, and relaxing or resizing it with learned potentials"}, "values": {"sites": {"Ni1": {"Vzz_1e21_V_per_m2": -1.17, "asymmetry": 0.15, "Vzz_axis": "at 65° to its shortest bond (to Te)", "isotope": "61Ni", "quadrupole_coupling_size_MHz": 4.58, "highest_NQR_line_MHz": 2.3}, "Ni2": {"Vzz_1e21_V_per_m2": -3.56, "asymmetry": 0.19, "Vzz_axis": "at 73° to its shortest bond (to Te)", "isotope": "61Ni", "quadrupole_coupling_size_MHz": 14.0, "highest_NQR_line_MHz": 7.02}, "Ta1": {"Vzz_1e21_V_per_m2": -12.6, "asymmetry": 0.48, "isotope": "181Ta", "quadrupole_coupling_size_MHz": 966, "highest_NQR_line_MHz": 202}, "Ta2": {"Vzz_1e21_V_per_m2": -5.66, "asymmetry": 0.8, "isotope": "181Ta", "quadrupole_coupling_size_MHz": 434, "highest_NQR_line_MHz": 86.6}, "Te1": {"Vzz_1e21_V_per_m2": -12.1, "asymmetry": 0.23}, "Te2": {"Vzz_1e21_V_per_m2": 17.4, "asymmetry": 0.83}, "Te3": {"Vzz_1e21_V_per_m2": 38.0, "asymmetry": 0.24}, "Te4": {"Vzz_1e21_V_per_m2": 37.0, "asymmetry": 0.17}, "Te5": {"Vzz_1e21_V_per_m2": -26.7, "asymmetry": 0.11}, "Te6": {"Vzz_1e21_V_per_m2": 7.55, "asymmetry": 0.9}, "Te7": {"Vzz_1e21_V_per_m2": 31.5, "asymmetry": 0.86}, "Te8": {"Vzz_1e21_V_per_m2": -15.3, "asymmetry": 0.82}}}, "ground_state": {"method": "r²SCAN+rVV10", "program": "our DFT code", "energy_above_hull_meV_per_atom": 17, "magnetic_order": "none"}, "notes_on_the_results": {"notes": ["At Ni1, a coarser mesh of k-points changes the gradient by 10%.", "At Ni2, a coarser mesh of k-points changes the gradient by 6%.", "By Löwdin's projections, Ni1's d orbitals hold 8.89 electrons, and dxy + dx²−y² − (dxz + dyz)/2 − dz² is −0.09, with z along the axis of Vzz; Ni2's d orbitals hold 8.87 electrons, and dxy + dx²−y² − (dxz + dyz)/2 − dz² is −0.16, with z along the axis of Vzz. These counts move charge from anions to cations, so they compare only between sites with like neighbours, and to about 0.03 electron. A positive imbalance makes Vzz more positive, but uneven p orbitals, which aren't counted, often outweigh it.", "The gradient at Ni1 and Ni2 is less sure than the known error says. In our repeats of gradients over 0.3 × 10²¹ V/m² that passed our other checks, our DFT code's and VASP's sizes differed by over a quarter at 17 of 48 sites of Ni and 12 of 44 of Ir, against 4% of all others.", "At Ta1, Ta2, Te1, Te2, Te3, Te4, Te5, Te6, Te7 and Te8, a coarser mesh of k-points may change the gradient by up to a quarter, or by 0.04 × 10²¹ V/m² where it is small.", "Where the asymmetry is near 1, Vzz's sign and axis say little."]}, "run_times": {"this_property": ["Our DFT code, r²SCAN+rVV10 single point with electric field gradients, 2 runs (23 atoms): 71 s (180 k-points) and 2.4 min (324 k-points) on 16 vCPUs (Intel Xeon).", "Our DFT code, r²SCAN+rVV10 single point (23 atoms, 180 k-points): 68 s on 16 vCPUs (Intel Xeon).", "Together these used 75 vCPU-minutes."]}}